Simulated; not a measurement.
{"formula": "YbIn3", "space_group": "Pm-3m", "property": "sound speeds, the Debye temperature, and rough estimates of the thermal conductivity", "method": {"name": "Christoffel's equation for sound, starting from the crystal as relaxed in BEEF-vdW", "program": "VASP 6.6.1", "run_in": "BEEF-vdW", "by_quantity": ["Debye temperature, longitudinal speed of sound, transverse speed of sound: BEEF-vdW, from the elastic constants"], "in_general": "The elastic constants, from strained cells in the ground state's own method, give the speeds and the Debye temperature. Cahill's model gives the conductivity of a glass, and Slack's formula a rough one for the crystal, with no scattering calculated and the anharmonicity guessed from Poisson's ratio. In our test on 51 measured crystals, with r²SCAN's elastic constants, Slack's was typically off by a factor of 2.6, either way. The ground state's own program gives the stresses. Our own scripts fit the elastic constants to them, and apply the published formulas."}, "values": {"longitudinal_sound_speed_of_a_polycrystal_in_km/s": 2.89, "shear_sound_speed_of_a_polycrystal_in_km/s": 1.7, "Debye_mean_of_the_sound_speeds_in_km/s": 1.88, "highest_sound_speed_in_any_direction_in_km/s": 3.01, "lowest_sound_speed_in_any_direction_in_km/s": 1.5, "acoustic_impedance_of_a_polycrystal_in_MRayl": 23.6, "Debye_temperature_from_the_elastic_constants_in_K": 188, "least_lattice_thermal_conductivity_at_300_K_by_Cahill's_model_in_W/(m_K)": 0.39, "lattice_thermal_conductivity_at_300_K_by_Slack's_formula_in_W/(m_K)": null}, "structure": {"cell": {"a": 4.717}, "sites": [["Yb", "1a", 0, 0, 0], ["In", "3c", 0, 0.5, 0.5]], "relaxed_in": "BEEF-vdW", "starting_structure": "a measured one from the Crystallography Open Database"}, "notes_on_the_results": {"notes": ["Sound, from the elastic constants by VASP's BEEF-vdW: in a polycrystal 2.89 km/s lengthwise and 1.70 in shear, from a bulk modulus of 36.8 GPa, a shear modulus of 23.6 GPa and a density of 8.19 g/cm³. Its acoustic impedance is 23.6 MRayl.", "The three waves' speeds in km/s are 2.74, 1.85 and 1.85 along a. Over all directions they range from 1.50 to 3.01.", "Debye temperature: 188 K, from a mean speed of 1.88 km/s, which is over the single crystal's directions and weights the slowest waves most.", "Cahill's model gives 0.39 W/(m K) at 300 K for the conductivity that its lattice would have as a glass, which is roughly the least that it could have.", "In BEEF-vdW it is a metal, whose electrons carry and scatter heat, so Slack's estimate is left out."]}, "run_times": {"this_calculation": ["The learned potential PET-OMat, finite-difference Hessian to precondition DFT's relaxation, 2 runs (4 atoms): 1 s each on 4 vCPUs (Intel Xeon).", "VASP, BEEF-vdW relaxation in a fixed cell for the elastic constants, 2 runs (4 atoms, 16×16×16 k-mesh, 1 step): 9.3 to 10 min each on 16 vCPUs (AMD EPYC).", "Together these used 5.2 vCPU-hours."]}}